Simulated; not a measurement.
{"formula": "Ti2PdPtZn4", "space_group": "P-4m2", "property": "relaxed structure and formation energy", "method": {"name": "r²SCAN", "program": "dft", "known_error": "On alloys and other crystals with few anions or none in our tests, it missed measured formation enthalpies by 0.05 eV per atom and volumes by 1.5% on average. Its competing phases and elements may have used any of our builds. Put on one zero, their energies agreed within 0.13 meV per atom in nine of ten, but about one magnetic run in fifty ended in another state."}, "notes": ["A learned potential took the relaxation's first steps, and DFT finished it. No distortion of lower symmetry was looked for, except any that an order of spins or orbitals brings, so the crystal may be unstable against one.", "The values with spin–orbit coupling rest on a further run, with no atom moved. All the others leave it out.", "The hull is built from a list of measured and predicted phases of these elements, in the same method. Most of those were relaxed by a learned potential and then loosely by DFT, which in a few left the potential's cell as it was.", "In our tests the cohesive energies of 22 transition metals missed by 0.4 eV per atom on average, and a compound carries its elements' errors in proportion.", "The states at the Fermi level are averaged over about 0.1 eV.", "A label such as Zn1 counts that element's sites, in the structure's order.", "Our list of phases has no other structure of this formula, so none was compared."], "structure": {"cell": {"a": 4.337, "c": 6.177}, "sites": [["Ti", "2g", 0, 0.5, 0.2526], ["Pd", "1a", 0, 0, 0], ["Pt", "1c", 0.5, 0.5, 0.5], ["Zn", "1b", 0.5, 0.5, 0], ["Zn", "1d", 0, 0, 0.5], ["Zn", "2g", 0, 0.5, 0.7541]], "relaxed_in": "r²SCAN", "before_relaxation": {"source": "a calculated one from the Open Quantum Materials Database", "space_group": "P-4m2", "cell": {"a": 4.376, "c": 6.198}, "sites": [["Ti", "2g", 0, 0.5, 0.2523], ["Pd", "1a", 0, 0, 0], ["Pt", "1c", 0.5, 0.5, 0.5], ["Zn", "1b", 0.5, 0.5, 0], ["Zn", "1d", 0, 0, 0.5], ["Zn", "2g", 0, 0.5, 0.7526]]}}, "values": {"formation_energy_eV_per_atom": -0.509, "energy_above_hull_meV_per_atom": 44, "cohesive_energy_eV_per_atom": 3.64, "band_gap_eV": 0.0, "states_at_fermi_level_per_eV_per_atom": 0.44, "unenhanced_sommerfeld_coefficient_mJ_per_K2_per_mol_of_atoms": 1.05, "density_g_per_cm3": 9.42, "volume_Å3_per_atom": 14.52, "magnetic_order": "none", "formation_energy_with_spin_orbit_eV_per_atom": -0.505, "band_gap_with_spin_orbit_eV": 0.0, "states_at_fermi_level_with_spin_orbit_per_eV_per_atom": 0.44, "dimensions_of_bonding": 3, "is_polar": false, "nearest_neighbours_Å": {"Pd–Zn": 2.65, "Ti–Pt": 2.65, "Ti–Zn": 2.65, "Zn–Zn": 2.65}, "neighbours": {"Ti": "2 Pt at 2.65 Å, 10 Zn (4 at 2.65 to 2.67 and 6 at 3.07 to 3.10 Å) and 2 Pd at 2.67 Å", "Pd": "10 Zn (4 at 2.65, 4 at 3.07 and 2 at 3.09 Å) and 4 Ti at 2.67 Å", "Pt": "4 Ti at 2.65 Å and 10 Zn (4 at 2.68, 4 at 3.07 and 2 at 3.09 Å)", "Zn1": "4 Zn at 2.65 Å, 4 Ti at 2.67 Å, 4 Pd at 3.07 Å and 2 Pt at 3.09 Å", "Zn2": "4 Ti at 2.65 Å, 4 Zn at 2.68 Å, 4 Pt at 3.07 Å and 2 Pd at 3.09 Å", "Zn3": "2 Pd at 2.65 Å, 4 Zn (2 at 2.65 and 2 at 2.68 Å), 2 Pt at 2.68 Å and 6 Ti (4 at 3.07, 1 at 3.08 and 1 at 3.10 Å)"}, "lowest_mixture_of_other_formulas": [{"formula": "TiZn2", "space_group": "P6_3/mmc", "share_of_atoms": 0.375, "formation_energy_eV_per_atom": -0.29, "structure_is_from": "the Materials Project"}, {"formula": "TiPtZn", "space_group": "Cmcm", "share_of_atoms": 0.375, "formation_energy_eV_per_atom": -0.786, "structure_is_by_analogy": true}, {"formula": "PdZn", "space_group": "P4/mmm", "share_of_atoms": 0.25, "formation_energy_eV_per_atom": -0.596, "structure_is_from": "the Materials Project"}], "energy_above_that_mixture_meV_per_atom": 44}, "notes_on_the_results": {"notes": ["The formation energy is relative to ω-Ti (lower in r²SCAN than its usual form), fcc Pd (ferromagnetic in r²SCAN, unlike the real metal; the moments lower that metal by about 10 meV per Pd atom), fcc Pt and hcp Zn.", "No lower state came from starting with parallel or opposed spins."]}, "run_times": {"relaxation_and_ground_state": ["The learned potential PET-MAD, first guess at the structure, which DFT may not use (8 atoms): 16 s on 4 vCPUs (AMD EPYC).", "r²SCAN single point, 11 runs: from 9 s (8 atoms, 256 k-points, light settings) to 46 s (16 atoms, 128 k-points, spin-polarised, light settings) on 4 vCPUs (AMD EPYC), summing to 4.6 min.", "r²SCAN relaxation (8 atoms, 360 k-points, 8 steps): 32 s on 4 vCPUs (AMD EPYC).", "r²SCAN relaxation (8 atoms, 768 k-points, 5 steps): 15 s on 16 vCPUs (AMD EPYC).", "r²SCAN single point with band energies (8 atoms, 392 k-points, bands at 186 k-points): 27 s on 4 vCPUs (AMD EPYC).", "r²SCAN single point with density of states (8 atoms, 245 k-points, 1,960-point k-mesh for the density of states): 21 s on 4 vCPUs (AMD EPYC).", "r²SCAN+SOC single point with density of states (8 atoms, 245 k-points, 1,960-point k-mesh for the density of states): 33 s on 16 vCPUs (AMD EPYC).", "Together these used 38 vCPU-minutes."]}}